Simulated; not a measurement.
{"formula": "FeZrF6", "space_group": "P-1", "property": "magnetic ground state among collinear orders", "method": {"name": "r²SCAN+U (U = 2.5 eV on Fe)", "program": "dft", "known_error": "On oxides and halides with a U in our tests, it told rightly whether a magnet has a net moment or is an antiferromagnet in 158 of 184, missed measured ordered moments by 0.3 μB on average, and gave an order to 10 of 11 that really have none. Its competing phases and elements may have used any of our builds. Put on one zero, their energies agreed within 0.13 meV per atom in nine of ten, but about one magnetic run in fifty ended in another state."}, "notes": ["The moments are spins alone, and a site's is that within a sphere whose radius is about 0.4 of its atom's shortest bond.", "In our tests on five chlorides and bromides, the gap in r²SCAN with a U was up to 1.5 eV too narrow. We have tested no fluoride, whose gap may be several eV too narrow."], "caution": "Some of these results are doubtful; see the notes after them.", "values": {"magnetic_order": "antiferromagnetic", "kind_of_order_is_decided_in_this_method": true, "net_moment_μB_per_formula_unit": 0.0, "site_moments_μB": {"Fe": [3.48, -3.48]}, "list_of_orders": [{"order": "the ground state's order (spins opposed in none of the Fe–Fe pairs at 5.45 Å, all at 5.51 Å, none at 5.69 Å and half at 5.73 Å)", "energy_meV_per_magnetic_atom": -1.0}, {"order": "spins opposed in all of the Fe–Fe pairs at 5.45 Å, half at 5.51 Å, none at 5.69 Å and half at 5.73 Å", "energy_meV_per_magnetic_atom": -1.0}, {"order": "spins opposed in none of the Fe–Fe pairs at 5.45 Å, none at 5.51 Å, all at 5.69 Å and all at 5.73 Å", "energy_meV_per_magnetic_atom": -1.0}, {"order": "spins opposed in all of the Fe–Fe pairs at 5.45 Å, half at 5.51 Å, all at 5.69 Å and none at 5.73 Å", "energy_meV_per_magnetic_atom": -1.0}, {"order": "parallel spins", "energy_meV_per_magnetic_atom": 0}]}, "structure": {"cell": {"a": 5.46, "b": 5.521, "c": 5.687, "alpha": 61.53, "beta": 61.83, "gamma": 60.25}, "sites": [["Fe", "1a", 0, 0, 0], ["Zr", "1h", 0.5, 0.5, 0.5], ["F", "2i", 0.1651, 0.3443, 0.7452], ["F", "2i", 0.2478, 0.8349, 0.2526], ["F", "2i", 0.3455, 0.7469, 0.743]], "relaxed_in": "r²SCAN+U (U = 2.5 eV on Fe)", "starting_structure": "a calculated one from the Open Quantum Materials Database"}, "ground_state": {"method": "r²SCAN+U", "program": "dft", "energy_above_hull_meV_per_atom": 20}, "notes_on_the_results": {"notes": ["By their coarse meshes of k-points, the list's energies can be several meV off.", "The crystal's relaxation moved far from the starting structure.", "Spins are parallel out to 5.46 Å, and opposed in all of the Fe–Fe pairs at 5.52 Å and in none at 5.69 Å. The spins form alternating (010) layers, 4.5 Å apart.", "This is the lowest state found from 13 collinear starts. The list's distances and energies, per Fe, are from rougher runs with fewer k-points, on the structure relaxed from parallel spins. With the two compared states relaxed and with the full k-points, this state lies 1.0 meV per Fe below parallel spins. The list leaves out further states, from −0.3 up.", "The electrons with a U may settle in several states, and this is the lowest that a search found in this cell."]}}